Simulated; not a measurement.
{"formula": "Mn5B6", "space_group": "Cmmm", "property": "Raman spectrum", "method": {"name": "harmonic modes at Γ, from force constants by displacements in r²SCAN", "program": "The DFT code, with our own scripts for the modes and their symmetries", "known_error": "In our tests on 8 metals, half of 23 measured Raman lines were met within 2.1%, but three were 13 to 15% off."}, "notes": ["Only a few kinds of bond are examined in naming a mode's motion, so it may also stretch others.", "The lines' areas aren't calculated.", "Scattering by magnons is left out.", "The k-points can move a metal's low modes far: in our tests a denser mesh raised one by half in one metal, and made a large imaginary one real in another.", "The remaining notes are on the crystal's structure and ground state.", "r²SCAN can give a metal moments that are too large, or that the real one lacks, and can choose the wrong order."], "caution": "Some of these results are doubtful; see the notes after them.", "structure": {"cell": {"a": 2.944, "b": 20.538, "c": 2.99}, "sites": [["Mn", "2a", 0, 0, 0], ["Mn", "4i", 0, 0.3827, 0], ["Mn", "4j", 0, 0.1957, 0.5], ["B", "4i", 0, 0.2751, 0], ["B", "4j", 0, 0.0889, 0.5], ["B", "4j", 0, 0.4582, 0.5]], "relaxed_in": "r²SCAN", "starting_structure": "a calculated one, made by putting other elements into a structure from the Materials Project or the Crystallography Open Database and relaxing it with the learned potential PET-OMat"}, "values": {"lines_allowed_by_symmetry": 15, "strongest_line_cm-1": null, "strongest_line_percent_of_area": null, "strongest_line_efficiency_1e-9_per_cm_per_sr": null, "total_efficiency_1e-9_per_cm_per_sr": null, "lines": [{"frequency_cm-1": 164, "symmetry": "B3g", "kinetic_energy_and_motion": "Mn 88%"}, {"frequency_cm-1": 173, "symmetry": "B1g", "kinetic_energy_and_motion": "Mn 91%"}, {"frequency_cm-1": 249, "symmetry": "B3g", "kinetic_energy_and_motion": "Mn 97%"}, {"frequency_cm-1": 251, "symmetry": "Ag", "kinetic_energy_and_motion": "Mn 97%"}, {"frequency_cm-1": 253, "symmetry": "B1g", "kinetic_energy_and_motion": "Mn 99%"}, {"frequency_cm-1": 331, "symmetry": "Ag", "kinetic_energy_and_motion": "Mn 99%"}, {"frequency_cm-1": 480, "symmetry": "B1g", "kinetic_energy_and_motion": "B 92%"}, {"frequency_cm-1": 497, "symmetry": "B3g", "kinetic_energy_and_motion": "B 89%"}, {"frequency_cm-1": 530, "symmetry": "B3g", "kinetic_energy_and_motion": "B 97%"}, {"frequency_cm-1": 540, "symmetry": "B3g", "kinetic_energy_and_motion": "B 99%"}, {"frequency_cm-1": 556, "symmetry": "Ag", "kinetic_energy_and_motion": "B 96%"}, {"frequency_cm-1": 649, "symmetry": "Ag", "kinetic_energy_and_motion": "B 99%; stretches B–B"}, {"frequency_cm-1": 749, "symmetry": "B1g", "kinetic_energy_and_motion": "B 99%; stretches B–B"}, {"frequency_cm-1": 808, "symmetry": "B1g", "kinetic_energy_and_motion": "B 99%; stretches B–B"}, {"frequency_cm-1": 884, "symmetry": "Ag", "kinetic_energy_and_motion": "B 100%; stretches B–B"}], "optical_modes_by_where_symmetry_allows_them": {"Raman": "5Ag + 5B1g + 5B3g", "infrared": "5B1u + 5B2u + 5B3u"}}, "ground_state": {"method": "r²SCAN", "program": "dft", "energy_above_hull_meV_per_atom": 17, "magnetic_order": "ferromagnetic"}, "notes_on_the_results": {"notes": ["In r²SCAN the crystal has no gap, so any laser would be in resonance.", "A separate calculation of its harmonic spectrum, by frozen waves, found no imaginary mode at its own wavevectors."]}, "run_times": {"this_property": ["r²SCAN finite-difference Γ-point phonons with their ground state (11 atoms, 1,040 k-points, spin-polarised): 13 min on 16 vCPUs (Intel Xeon 6975P-C)."]}}